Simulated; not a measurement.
{"fragment": "CoCl2", "formula": "CoCl2", "covered_by": "I*, 7 in the cell, or 6.3 a nm²", "face": "CoSi₂(111)", "about": "Part of a network of reactions for the thermal atomic layer deposition of CoSi2 on itself. The slab was cut from the crystal at rev-vdW-DF2's lattice (a = 5.349 Å), and is 10.7 Å thick, with its lowest 50% of atoms held and Si outermost. In rev-vdW-DF2 it had the lowest surface energy of 18 endings of 9 low-index faces that aren't polar, each in its smallest cell, at chemical potentials midway between those of the film's equilibria with its two neighbouring solids. In rev-vdW-DF2's tests of this slab with Cl, CO and an adatom, a finer k-mesh than the energies' moved an energy of adsorption by up to 0.02 eV (1.6%), a wider cell (where the site was the same) by 0.01 eV (1.2%), and more held layers by 0.09 eV (7.5%), where the percentages are of those energies' mean size.", "method": "Plane-wave PAW DFT in our DFT code. rev-vdW-DF2 made the structures and vibrations, from starts that learned potentials proposed, and r²SCAN+rVV10, optB88-vdW and RPBE are single points on those structures. optB88-vdW is close kin to rev-vdW-DF2, so their agreement shows little. RPBE has no dispersion, so it binds large fragments too weakly, to the slab and to each other. A star marks what is adsorbed. Energies are electronic, with no zero-point energy unless they say so. PET-MAD ran with D3 dispersion. The slab is Co36Si72, with its lowest 54 atoms held, in a cell of 1.12 nm² by 27.5 Å, with a dipole correction. Its k-mesh is 2×2 shifted for structures and 3×3 shifted for energies, which are extrapolated from a Gaussian smearing of 0.2 eV. Each energy had a search for lower electronic states. rev-vdW-DF2's also tested for a magnet, and the other methods have spin only where it found one. In a bond or a structure the slab's atoms are marked (s) and the layer's (l), and z is from the slab's highest atom under the layer alone. Atoms count as bonded within 1.22 times the sum of their covalent radii plus 0.1 Å, and hollows of different stacking aren't told apart. Wavenumbers are with the slab held still, so by the reduced mass the stretch of a bond to one of its atoms is too low, by up to about half where that atom is much the lighter. The layer is held still too, so the stretch of a heavy atom's bond to one of its light atoms can be several times too low. The layer's copies are spectators, and whatever the equation names is added to them. Every structure has that same count, which stay whole on the slab but are arranged anew, and its energy is taken against the layer alone, as its own search arranged it, which needn't be the lowest way. What is added can squeeze the spectators into the rest of a small cell, which can cost more than on a wide face at this coverage. Only a metal atom that is added, bare or in a complex, may bond to spectators, and not if one of its ligands is their like. Any other bond to one counts as another species, and so as another step. Whether such a layer would form, or last at a process's temperature, isn't tested here.", "the_layer_alone_in_rev-vdW-DF2": {"copies_by_their_bonds": {"I to 1 Co and 1 Si": 7}}, "known_errors": ["Against 9 binding energies of H, O and small molecules on Ru, Rh and Ir, derived from measurements, the mean absolute error was 0.33 eV (29% of the mean size) in rev-vdW-DF2, 0.49 (43%) in r²SCAN+rVV10, 0.33 (29%) in optB88-vdW and 0.29 (25%) in RPBE. In rev-vdW-DF2, all of them were too strong. RPBE's error is mostly that of NH₃ and two alkanes, which it binds too weakly or not at all. In rev-vdW-DF2, 7 differences between them of over 0.2 eV (0.61 on average) were 25% off, and 100% had the right sign. So rev-vdW-DF2 missed our pass mark (0.2 eV and 25%, with differences under 50% off and 85% right in sign). Trends between faces are barely tested. No measured case had a halogen, a precursor or a large ligand, or was on Mo or a compound.", "In all 26 whole reactions that were checked against tabulated enthalpies (of metal halides, carbonyls and RuO₄), all four methods put the way from the gaseous precursor to the film too far uphill, by a mean 1.6 to 1.9 eV a molecule (47% to 57% of the mean size). Their spread doesn't show this error, and how it's shared among the steps is unknown.", "That check is of clean faces. Among spectators only two values were checked, water's binding among O on Ru and CO's barrier to burning among O on Rh (with 0.44 of a layer, against the measured 0.5), and the mean absolute error was 0.18 eV (20% of the mean size) in rev-vdW-DF2, 0.33 (37%) in r²SCAN+rVV10, 0.18 (21%) in optB88-vdW and 0.27 (30%) in RPBE. These are too few for a pass.", "A lower arrangement may exist. A fragment that is no step's reactant has seldom had such a start.", "Of 161 random states and tops on covered faces, a search twice as long from another seed found one lower by over 0.1 eV for 29 (18%), by 1.12 eV at most, and only a higher one for 25. It found one for 1 of the 2 that had none.", "In 14 random cases with no spin in the narrower cells, VASP's r²SCAN+rVV10 gave the saddles' heights over their two ends within 0.008 eV of this program's on average (1.0% of their mean size), and 0.04 eV at worst."], "search": "The learned potential PET-MAD relaxed 56 starts, and then 32 changes to the lowest. The starts brought the free molecule down onto the layer or into a hole in it, or took its poses from the clean face, so a lower form may lie behind a barrier. Some were set aside, as it broke up (2 starts). Another learned potential relaxed the lowest again. DFT relaxed 3 of the proposed structures.", "reaction": "CoCl2(g) → CoCl2*", "its_energy_eV": {"covered": {"rev-vdW-DF2": -2.74, "r²SCAN+rVV10": -2.16, "optB88-vdW": -2.54, "RPBE": -0.92, "range": "1.82 eV, 87% of their mean size (0.58 eV without RPBE)", "signs": "agree"}, "clean": {"rev-vdW-DF2": -3.55, "r²SCAN+rVV10": -2.99, "optB88-vdW": -3.37, "RPBE": -2.37}}, "rise_from_the_clean_face_eV": {"rev-vdW-DF2": 0.82, "r²SCAN+rVV10": 0.83, "optB88-vdW": 0.83, "RPBE": 1.45, "range": "0.63 eV, 64% of their mean size (0.01 eV without RPBE)", "signs": "agree"}, "entrance": "PET-MAD pressed the molecule through the layer onto the slab and lifted it off in several ways, and DFT relaxed only the highest point of the lowest one or two, with the height of its centre held and springs that keep its bonds from stretching far, which can raise it. A point whose layer then moved by over 0.8 Å is passed over, so the easiest way in may be lower. It lay 4.6 Å from the slab, and at -1.22 eV against the free molecule in rev-vdW-DF2. So no clear barrier over the gas was seen, but the potential may hide one further in. The layer moved by up to 0.3 Å in that relaxation, so a point further in may lie higher.", "in_rev-vdW-DF2": {"bonded": "Co to 3 Co and 4 Si; Cl to 1 Si (×2); Co to a spectator's I", "bonded_on_the_clean_face": "Co to 3 Co and 4 Si; Cl to 1 Si (×2)", "bonds_to_the_slab_Å": {"Co1–Si(s)": [2.26, 2.44, 2.44, 2.47], "Co1–Co(s)": [2.64, 2.64, 2.67], "Cl2–Si(s)": [2.25], "Cl3–Si(s)": [2.25]}, "own_bonds_Å": {"Co1–Cl2": 2.38, "Co1–Cl3": 2.38}, "bader_charge_e": -1.14, "bader_charges_e": {"Co1": 0.17, "Cl2": -0.66, "Cl3": -0.66}, "work_function_eV": {"the_layer_alone": 4.61, "with_it": 4.58}, "to_the_nearest_spectators_Å": ["Co1–I(l) 2.87", "Cl3–I(l) 3.41", "Cl2–I(l) 3.42"], "structure_Å": "Co1 0.00 0.00 0.98; Cl2 1.43 1.34 2.33; Cl3 -0.44 -1.91 2.33; Si(s) 0.26 -0.15 -1.48; Co(s) -1.61 -1.18 -0.74; Co(s) 0.22 1.99 -0.74; Co(s) 2.01 -1.16 -0.33; Si(s) 2.04 1.07 0.18; Si(s) -1.77 1.02 0.01; Si(s) 0.09 -2.30 0.18; I(l) -2.03 1.17 2.63; I(l) 2.96 -1.71 2.15; I(l) 4.83 1.65 2.09"}, "run_times": ["a search for a fragment's layers with the learned potential PET-MAD (119 atoms): 2,226 s on 16 vCPUs (AMD EPYC).", "anneals by molecular dynamics, and relaxations with a learned potential, and not DFT (115 atoms): 109 s on one shared H100.", "relaxations with a learned potential, and not DFT, 2 runs (115 to 118 atoms): 1 to 2 s each on one shared H100.", "rev-vdW-DF2 relaxation of a slab in our DFT code, 8 runs (115 to 118 atoms): 70 to 337 s each on 16 vCPUs (AMD EPYC).", "rev-vdW-DF2 single point on a slab in our DFT code, with a search for lower electronic states, 5 runs (115 to 118 atoms): 27 to 901 s each on 16 vCPUs (AMD EPYC, Intel Xeon).", "a search for a fragment's poses with the learned potential PET-MAD (111 atoms): 1,272 s on 16 vCPUs (AMD EPYC).", "a search for a fragment's poses among spectators with the learned potential PET-MAD (118 atoms): 989 s on 16 vCPUs (Intel Xeon).", "r²SCAN+rVV10 single point on a slab in our DFT code, with a search for lower electronic states, 3 runs (115 to 118 atoms): 234 to 342 s each on 16 vCPUs (AMD EPYC, Intel Xeon).", "optB88-vdW single point on a slab in our DFT code, with a search for lower electronic states, 3 runs (115 to 118 atoms): 73 to 77 s each on 16 vCPUs (AMD EPYC, Intel Xeon).", "RPBE single point on a slab in our DFT code, with a search for lower electronic states, 3 runs (115 to 118 atoms): 48 to 74 s each on 16 vCPUs (AMD EPYC, Intel Xeon).", "rev-vdW-DF2 force constants of an adsorbate by finite differences in our DFT code (118 atoms): 409 s on 16 vCPUs (Intel Xeon).", "rev-vdW-DF2 relaxation with a molecule's height held in our DFT code, with the learned potential PET-MAD choosing the steps, 2 runs (118 atoms): 530 to 682 s each on 16 vCPUs (Intel Xeon).", "rev-vdW-DF2 single point on a slab in our DFT code, with a search for lower electronic states (118 atoms): 325 s on 32 vCPUs (AMD EPYC).", "r²SCAN+rVV10 single point on a slab in our DFT code, with a search for lower electronic states (118 atoms): 408 s on 32 vCPUs (AMD EPYC).", "optB88-vdW single point on a slab in our DFT code, with a search for lower electronic states (118 atoms): 324 s on 32 vCPUs (AMD EPYC).", "RPBE single point on a slab in our DFT code, with a search for lower electronic states (118 atoms): 300 s on 32 vCPUs (AMD EPYC)."]}